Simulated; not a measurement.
{"formula": "CaMoO4", "space_group": "I4_1/a", "property": "the band gap in the modified Becke–Johnson potential, a semilocal stand-in for a hybrid", "method": {"name": "the mBJ potential, starting from the crystal as relaxed in r²SCAN", "program": "VASP 6.6.1", "run_in": "mBJ", "in_general": "Tran and Blaha's potential (2009) is made for gaps. It is self-consistent on the ground state's structure and magnetic order, without spin–orbit coupling. In our tests against measured gaps, it erred by 0.2 eV without bias for 29 common s–p semiconductors, where r²SCAN was 0.55 too low. mBJ averaged 0.7 too low for wide-gap insulators, 0.4 for empty d shells and 1.3 for copper(I). Open d shells can be far off. VASP gives the potential and its levels, and our own scripts find the band edges.", "caveats": ["The authors of mBJ fitted its two parameters to the measured band gaps of 23 solids, and this crystal may have been among them."]}, "values": {"band_gap_in_mBJ_in_eV": 4.1, "excess_of_the_least_direct_gap_over_the_band_gap_in_mBJ_in_eV": 0}, "structure": {"origin_choice": 2, "cell": {"a": 5.226, "c": 11.383}, "sites": [["Ca", "4a", 0, 0.25, 0.125], ["Mo", "4b", 0, 0.25, 0.625], ["O", "16f", 0.1506, 0.0075, 0.7097]], "relaxed_in": "r²SCAN", "starting_structure": "a measured one from the Crystallography Open Database"}, "notes_on_the_results": {"notes": ["Band gap in mBJ, by VASP, on the structure that r²SCAN gave: 4.10 eV, direct, at Γ.", "The potential's strength c, which follows from the cell's mean of |∇ρ|/ρ, is 1.44. Becke and Johnson's own potential has c = 1.", "Band gap in r²SCAN itself, by our DFT code in the ground state: 3.80 eV, direct, at Γ."]}, "run_times": {"this_calculation": ["VASP, mBJ ground state and band-edge search (12 atoms, 75 k-points): 2.1 min on 16 vCPUs (AMD EPYC)."]}}